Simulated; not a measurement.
{"property": "capture of carriers at a defect's level", "host": "Hf₀.₅Zr₀.₅O₂ in hafnia's polar orthorhombic form, with Hf and Zr in alternate (001) planes", "formula": "HfZrO4", "space_group": "Pc", "defect": "a vacancy of Hf", "symbol": "v_Hf", "level": "(-3/-4)", "series": ["Capture at the levels of v_Hf in Hf₀.₅Zr₀.₅O₂ in hafnia's polar orthorhombic form, with Hf and Zr in alternate (001) planes", "Capture at the (-3/-4) level of v_Hf in Hf₀.₅Zr₀.₅O₂ in hafnia's polar orthorhombic form, with Hf and Zr in alternate (001) planes, alone and with a neighbouring defect", "Capture at the (-3/-4) level of defects on a site of Hf in Hf₀.₅Zr₀.₅O₂ in hafnia's polar orthorhombic form, with Hf and Zr in alternate (001) planes", "Capture at the (-3/-4) level of a vacancy on a cation's site, in several hosts"], "method": "Every value is calculated by DFT, and not measured, in our plane-wave PAW DFT code. Each is under its method's name: the screened hybrid HSE06; DD-r²SCAN, which is r²SCAN with a share of 1/ε∞ = 0.205 of unscreened exact exchange; the middle-range hybrid HISS; or plain r²SCAN, whose gap is too narrow. The cell has 144 sites, on r²SCAN's lattice, with one mean-value k-point and smooth cutoffs centred on 510 eV (HSE06 and HISS) and 540 eV (DD-r²SCAN and r²SCAN). Each charge's start came from a search of many sites, shapes and spins in r²SCAN and HSE06, on an earlier build. HSE06 relaxed those starts. To find two states that a downhill path joins, one charge's structure is then given the other charge and relaxed. Each method relaxed both states at those spins, and followed each along the line through the minima, with closed shells kept unpolarised. Lower electronic states were searched for at both minima's structures, and not at the other points. The points take a looser SCF tolerance than the default, which moved a test's energy by under 0.2 meV. Where the carrier leaves its orbital on the defect, the difference of the two curves is extended as a straight line. Levels have Kumagai and Oba's correction (Phys. Rev. B 89, 195205), and count from that method's own band edges. The ions beyond the cell are added, as a second vibration that a point charge displaces, to the relaxation energies, Huang–Rhys factors, light, barriers and cross-sections. Cross-sections follow Alkauskas, Yan and Van de Walle (Phys. Rev. B 90, 075202), on each method's anharmonic curves. All take HSE06's electron–phonon coupling with the bands within 26 meV of the edge, uncorrected for the cell's charge, and a point charge's Sommerfeld factor at HSE06's harmonic mean mass. That analysis is by our own code. There is no spin–orbit coupling, dispersion term, vibrational entropy or narrowing of the gap by vibrations.", "lab_check": {"result": "This kind missed most of the marks that were set before it was compared with measurements. Only its levels passed. The figures are HSE06's, mostly for Si, Ge and GaN, and no gate oxide or silicon nitride was checked.", "levels": "Passed in HSE06 and DD-r²SCAN, and missed in the other two. 55 of 57 were found, and missed by 0.13 eV on average (10% of the gap), and by up to 0.67. DD-r²SCAN's missed by 0.13, HISS's by 0.18 and r²SCAN's by 0.28. Differences within a host missed by 0.14 eV, which is 90% of their mean size, though those over 0.2 eV had the right sign in 93% of pairs. The only three in oxides (Ga₂O₃ and ZnO) were all about 0.4 eV too shallow (34 to 71% of their depth). HSE06's gaps of GaN and AlN are 8% too narrow, and the other hybrids' 5 to 16% too wide. Oxides' gaps may be further off.", "relaxation_energies": "Missed. 20 were too large by 0.17 eV on average (53% of the measured mean), as an offset and not a factor, and the other hybrids' were larger still. In GaN about 0.07 eV of that comes from how the measured ones are defined. Changes within a host were good to 28%, and those over 0.1 eV had the right sign in 96% of pairs. Ten phonon energies were 37% too low, largely as they leave out the ions beyond the cell.", "light": "Missed. All 16 energies were too low, by 0.45 eV on average (17%; DD-r²SCAN's missed by 12% and HISS's by 11%) and by up to 1.3 in ZnO, though changes over 0.2 eV within a host all had the right sign. Ten widths in GaN were within 11% on average, but their order was unreliable.", "cross_sections": "Missed badly. 30 of 44 got a value. The 16 that release under three times their relaxation energy were off by a median factor of 10, and by up to 10⁵. The other 14 were off by a median factor of about 6,000, and by up to 10¹⁰ or more, nearly all too low, as were all 7 at attractive centres.", "barriers": "Missed. The cross-sections' own had a value for only 11, which missed by 0.02 eV on average, or as much as their size. Of the 16 classical barriers on the curves, 8 were under 0.1 eV, and the rest were 0.12 to 2.3 eV. So a high barrier or a small cross-section here doesn't show that the real capture is slow."}, "known_error": "A random sample, of 69 levels of 25 defects, was repeated in HSE06 in a cell about twice as large, at one k-point. In gaps over 2 eV the levels moved by 0.3% of the gap on average, the relaxation energies by 1.5% of their mean and the barriers by 5% of theirs. In narrower gaps those were 1.3%, 7% and 27%, the last mostly in a few cases. Cross-sections typically moved under twofold, but at worst by over 10⁵ (in Ge). By the later, fuller set of those repeats, about one in nine distances between the minima, and one in seven Huang–Rhys factors, moved by 10% or more. Searching 26 crossings in all coordinates changed their barriers by about 20% of their mean, and lowered 5 by over 0.1 eV. In a small cell, VASP's HSE06 repeated 172 sums of the two relaxation energies to 0.3% of their mean in the wider gaps, and to 0.5% in the narrower. In one more it ended in another electronic state, and was 55% higher. A barrier that rests on an extended curve is rough. Searching 61 defects again, with three times the random moves, found a lower state at 7 of their 183 stable charges (4%).", "definitions": "Q is the mass-weighted distance along the straight line from the higher charge's minimum (x = 0) to the lower's (x = 1). A charge's relaxation energy is its energy at the other's structure above its own minimum. Its phonon energy is from the cell's curvature along Q about that minimum, and its Huang–Rhys factor counts the phonons in its relaxation. A barrier on the curves is the least classical energy at which the two states meet, with the carrier at its band's edge. Tunnelling or a crossing off the line can make a real activation energy far lower, and a repulsive centre's field adds to it. Marcus's is (released − λ)²/4λ, for the mean relaxation energy λ, where the two are within twofold. A capture is inverted if it releases more than the final charge's relaxation energy. Light's energies are vertical ones, between the level and that band's edge. They're given where they lie in the gap and both charges keep the carrier on the defect, and don't show that it glows. A width is at half height, for a Gaussian. It takes one vibration along the line for all those in the cell, and so is narrower than they would give wherever soft and stiff ones both take part. A cross-section is for direct capture by many phonons alone, into one final structure, and is the coefficient over √(3kT/m), with the density-of-states mass. It leaves out capture through excited or hydrogen-like states, other vibrations, Auger capture and light, so a real one can be far larger. The carrier is taken to be in its band, though many oxides trap holes by themselves. A host's atom between the sites, with an empty site beside it, has sometimes just swung aside by about 1 Å, with its bonds whole. A small v is a vacancy.", "notes_with_values_in_HSE06_unless_they_name_another_method": ["In this host HSE06 traps a hole with no defect, about 0.35 eV from its band's edge. So a defect binds one only by as much as its level is deeper than that.", "Some of these results are doubtful; see the notes after them."], "band_gap_eV": {"HSE06": 5.62, "DD-r²SCAN": 6.33, "HISS": 6.49, "r²SCAN": 4.47}, "level_above_valence_band_eV": {"HSE06": 1.72, "DD-r²SCAN": 2.16, "HISS": 2.34, "r²SCAN": 0.99}, "distance_between_the_minima_u½Å": {"HSE06": 3.45, "DD-r²SCAN": 3.44, "HISS": 3.43, "r²SCAN": 3.29}, "longest_move_of_an_atom_Å": {"HSE06": 0.3, "DD-r²SCAN": 0.3, "HISS": 0.3, "r²SCAN": 0.29}, "part_of_each_relaxation_energy_from_ions_beyond_the_cell_eV": 0.29, "states": [{"charge": -3, "net_spin_μB": 1, "structure_in_HSE06": "A 7-fold site of Hf is empty.", "relaxation_energy_eV": {"HSE06": 1.34, "DD-r²SCAN": 1.49, "HISS": 1.74, "r²SCAN": 0.79}, "phonon_energy_meV": {"HSE06": 31, "DD-r²SCAN": 32, "HISS": 33, "r²SCAN": 29}, "Huang_Rhys_factor": {"HSE06": 37.0, "DD-r²SCAN": 42.0, "HISS": 48.0, "r²SCAN": 21.0}}, {"charge": -4, "net_spin_μB": 0, "structure_in_HSE06": "A 7-fold site of Hf is empty.", "relaxation_energy_eV": {"HSE06": 1.73, "DD-r²SCAN": 1.75, "HISS": 1.82, "r²SCAN": 1.56}, "phonon_energy_meV": {"HSE06": 33, "DD-r²SCAN": 34, "HISS": 35, "r²SCAN": 32}, "Huang_Rhys_factor": {"HSE06": 48.0, "DD-r²SCAN": 47.0, "HISS": 48.0, "r²SCAN": 43.0}}], "electron_capture": {"reaction": "v_Hf(-3) + e⁻ → v_Hf(-4)", "centre": "repulsive", "energy_released_eV": {"HSE06": 3.9, "DD-r²SCAN": 4.17, "HISS": 4.15, "r²SCAN": 3.48}, "Marcus's_barrier_eV": {"HSE06": 0.91, "DD-r²SCAN": 1.0, "HISS": 0.79, "r²SCAN": 1.13}, "emitted_light_eV": {"HSE06": 2.17, "DD-r²SCAN": 2.42, "HISS": 2.33, "r²SCAN": 1.92}, "its_width_at_0_K_eV": {"HSE06": 0.61, "DD-r²SCAN": 0.61, "HISS": 0.62, "r²SCAN": 0.59}, "absorbed_light_that_frees_the_carrier_eV": {"HSE06": 5.23, "DD-r²SCAN": 5.67, "HISS": 5.9, "r²SCAN": 4.27}, "doubts_on_the_cross_section": "A point charge overstates the repulsion of so heavy or weakly screened a carrier.", "direct_multiphonon_cross_section_at_300_K_cm²": {"HSE06": "under 1e-24", "DD-r²SCAN": "under 1e-24", "HISS": "under 1e-24", "r²SCAN": "under 1e-24"}, "in_HSE06": {"coupling_eV_per_u½Å": 0.026, "coupling_taken_at": "v_Hf(-3)", "Sommerfeld_factor_at_300_K": 1.6e-05}}, "hole_capture": {"reaction": "v_Hf(-4) + h⁺ → v_Hf(-3)", "centre": "attractive", "energy_released_eV": {"HSE06": 1.72, "DD-r²SCAN": 2.16, "HISS": 2.34, "r²SCAN": 0.99}, "barrier_rests_on_an_extended_curve_in": "HSE06, DD-r²SCAN, HISS and r²SCAN", "barrier_on_the_curves_eV": {"HSE06": 0.01, "DD-r²SCAN": 0.05, "HISS": 0.06, "r²SCAN": 0.02}, "Marcus's_barrier_eV": {"HSE06": 0.01, "DD-r²SCAN": 0.04, "HISS": 0.04, "r²SCAN": 0.01}, "emitted_light_eV": {"HSE06": 0.38, "DD-r²SCAN": 0.67, "HISS": 0.6, "r²SCAN": 0.2}, "absorbed_light_that_frees_the_carrier_eV": {"HSE06": 3.45, "DD-r²SCAN": 3.91, "HISS": 4.16, "r²SCAN": 2.55}, "doubts_on_the_cross_section": "A value over 1.7e-14 cm² passes what s-wave scattering allows at 300 K, so it only shows that the capture is very fast.", "direct_multiphonon_cross_section_at_300_K_cm²": {"HSE06": 6.9e-14, "DD-r²SCAN": 2.2e-14, "HISS": 1.5e-14, "r²SCAN": 4.2e-14}, "its_range_among_the_hybrids_in_decades": 0.7, "in_HSE06": {"coupling_eV_per_u½Å": 0.008, "coupling_taken_at": "v_Hf(-3)", "Sommerfeld_factor_at_300_K": 36.0, "coefficient_at_300_K_cm³_per_s": 5.1e-07, "cross_section_cm²": {"150 K": 1.4e-13, "450 K": 4.3e-14}, "its_activation_energy_near_300_K_eV": -0.03}}, "agreement_between_methods": {"the_level_lies": {"in the gap's lower half": "HSE06, DD-r²SCAN, HISS and r²SCAN"}, "the_lower_barrier_on_the_curves_is": {"the hole's": "HSE06, DD-r²SCAN, HISS and r²SCAN"}, "the_electron's_capture_is": {"inverted": "HSE06, DD-r²SCAN, HISS and r²SCAN"}, "the_hole's_capture_is": {"inverted": "HSE06, DD-r²SCAN, HISS and r²SCAN"}, "range_of_λ_among_the_hybrids_as_percent_of_its_mean": 15}, "atoms_in_HSE06": {"orbital_that_takes_the_carrier": "By Löwdin's projections at x = 0.5 and one k-point, which can make like atoms differ, it has 67% on O1 (mostly p) and 15% on O8 (mostly p), and 5% on the half of the atoms that is furthest from the defect.", "bonds_and_near_distances_that_change_most_Å_from_-3_to_-4": ["O1–O8 2.20 → 2.49", "Zr1–O11 2.231 → 2.469", "O1–O6 3.321 → 3.089", "Zr1–O1 2.141 → 1.934", "O1–O7 3.376 → 3.516", "O1–O5 4.195 → 4.054", "O1–Hf1 2.117 → 1.995", "Hf1–O12 2.084 → 2.191", "Zr1–O13 2.121 → 2.226", "Zr1–O3 3.074 → 2.982"], "shortest_distances_between_a_vacancy's_neighbours_Å": ["O–O 2.71 → 2.72 (2.53 in the perfect crystal)", "O–O 2.73 → 2.72 (2.53 in the perfect crystal)", "O–O 2.75 → 2.75 (2.53 in the perfect crystal)", "O–O 2.79 → 2.80 (2.54 in the perfect crystal)", "O–O 2.81 → 2.88 (2.72 in the perfect crystal)", "O–O 2.89 → 2.89 (2.66 in the perfect crystal)"], "columns": "atom | place at x = 0, in Å from the defect's middle | move to x = 1, in Å | moments at x = 0 and 1, in μB | Bader charges likewise", "nearest_atoms": ["O1 | -0.86 -2.00 -0.66 | -0.14 0.22 -0.15 | 0.77 0.00 | -0.83 -1.27", "O3 | 1.80 -1.15 -0.91 | 0.00 -0.02 -0.01 | 0.01 0.00 | -1.30 -1.30", "O4 | 1.31 1.46 1.36 | 0.00 0.00 0.00 | 0.00 0.00 | -1.33 -1.33", "O5 | 1.25 1.54 -1.38 | -0.01 -0.01 0.00 | 0.00 0.00 | -1.34 -1.34", "O6 | -1.72 1.12 -1.38 | -0.02 0.04 0.00 | 0.00 0.00 | -1.32 -1.32", "O7 | 0.51 -0.98 2.25 | 0.00 0.01 0.01 | 0.00 0.00 | -1.28 -1.28", "Zr1 | -0.27 -2.69 -2.60 | -0.08 0.09 0.17 | 0.01 0.00 | 2.72 2.69", "Hf1 | -2.72 -2.71 0.08 | 0.12 0.03 -0.07 | 0.01 0.00 | 2.76 2.75", "O8 | -1.60 -4.00 -1.24 | -0.01 -0.17 -0.01 | 0.16 0.00 | -1.31 -1.39", "O9 | 1.81 -0.95 4.53 | 0.00 0.00 0.01 | 0.00 0.00 | -1.38 -1.38", "O10 | 3.18 3.38 1.84 | -0.01 0.00 -0.01 | 0.00 0.00 | -1.37 -1.37", "O11 | 1.28 -3.70 -3.84 | 0.04 -0.04 -0.01 | 0.00 0.00 | -1.39 -1.39", "O12 | -4.06 -3.73 1.31 | 0.02 0.01 -0.02 | 0.00 0.00 | -1.39 -1.40", "O13 | -1.34 -4.05 -3.81 | -0.01 0.02 0.01 | 0.00 0.00 | -1.39 -1.41"]}, "curves_in_HSE06": {"columns": "x | Q in u½Å | the cell's energy in eV above its own minimum, of v_Hf(-3) | of v_Hf(-4). Brackets mark a point that the curve leaves out, as one charge's electrons are changing their state there or before it, and a dash one that wasn't obtained.", "points": ["-1.35 | -4.67 | 2.601 | (7.079)", "-0.99 | -3.43 | 1.401 | 5.286", "-0.65 | -2.26 | 0.603 | 3.755", "-0.32 | -1.12 | 0.145 | 2.469", "0.00 | 0.00 | 0.000 | 1.445", "0.25 | 0.86 | 0.085 | 0.827", "0.50 | 1.73 | 0.332 | 0.373", "0.75 | 2.59 | 0.716 | 0.095", "1.00 | 3.45 | (1.049) | 0.000", "1.30 | 4.51 | (1.195) | 0.145", "1.62 | 5.59 | (1.648) | 0.604", "1.94 | 6.70 | (2.434) | 1.401", "2.28 | 7.87 | (3.616) | 2.596"]}, "host_crystal": {"primitive_cell_Å": ["0.0000 5.0511 0.0000", "-0.0077 0.0000 5.0781", "5.2654 0.0000 -0.0080"], "supercell_matrix": [[-2, 1, -1], [1, -2, -1], [-1, -2, 1]], "nearest_image_Å": 12.5, "means_over_directions_in_r²SCAN": {"optical_permittivity": 4.88, "static_permittivity": 23.6, "mean_longitudinal_optical_phonon_meV": 83}, "masses_of_one_band_and_valley_in_HSE06": {"electron": {"density_of_states": 1.8, "harmonic_mean": 1.8}, "hole": {"density_of_states": 2.5, "harmonic_mean": 1.7}}}, "notes_on_the_results": {"notes_with_values_in_HSE06_unless_they_name_another_method": ["v_Hf(-3) is never the lowest charge (a negative U), by at least 0.22 eV: -2 and -4 are equal at 1.93 eV from the valence band's edge.", "In HSE06, DD-r²SCAN and r²SCAN the carrier changes its orbital on the defect between the minima. The curves keep to one orbital, so barriers beyond that change are less sure."]}, "run_times": ["HSE06 relaxation and search for lower electronic states in our DFT code, 3 runs (143 atoms): 26 to 33 s each on one H100.", "HSE06 in our DFT code: both charges' relaxations, the points of both curves, and the searches for lower electronic states (143 atoms): 233 s on one H100.", "HSE06 relaxation of the perfect supercell, and band edges in the primitive cell, in our DFT code (144 atoms): 24 s on one H200.", "HSE06 electron–phonon couplings with the band edges in our DFT code (143 atoms): 156 s on one H100.", "DD-r²SCAN in our DFT code: both charges' relaxations, the points of both curves, and the searches for lower electronic states (143 atoms): 303 s on one H100.", "DD-r²SCAN relaxation of the perfect supercell, and band edges in the primitive cell, in our DFT code (144 atoms): 24 s on one H200.", "HISS in our DFT code: both charges' relaxations, the points of both curves, and the searches for lower electronic states (143 atoms): 285 s on one H100.", "HISS relaxation of the perfect supercell, and band edges in the primitive cell, in our DFT code (144 atoms): 34 s on one H200.", "r²SCAN in our DFT code: both charges' relaxations, the points of both curves, and the searches for lower electronic states (143 atoms): 1,015 s on 32 vCPUs (AMD EPYC 9755).", "r²SCAN relaxation of the perfect supercell, and band edges in the primitive cell, in our DFT code (144 atoms): 17 s on 32 vCPUs (AMD EPYC)."]}